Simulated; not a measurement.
{"material": "GaN with Be on 8.33% of the cation sites and Sn on 8.33% of the cation sites, stress-free", "series": ["GaN with 4 Be on cation sites and 4 X on cation sites, in a cell of 48 formula units, stress-free: the element X changes", "GaN with n Be on cation sites and n Sn on cation sites, in a cell of 48 formula units, stress-free: the number n changes", "GaN with 4 X on cation sites and 4 Sn on cation sites, in a cell of 48 formula units, stress-free: the element X changes"], "method": "Plane-wave PAW DFT in our DFT code, with static nuclei, in a neutral periodic cell of 48 formula units, Ga40Be4Sn4N48. Structures were searched with the learned potential PET-MAD, which also proposed the steps, and relaxed on r²SCAN+rVV10's forces at the k-point (¼, ¼, ¼). Values in r²SCAN, PBEsol and LDA are each relaxed again in that functional, on its own lattice, and HSE06's are single points on the r²SCAN+rVV10 structures. Energies, gaps and charges are taken on four k-points that include Γ, after a search for lower electronic states, which also tries spin in the main method, and in the others if the gap is narrow. A gap is between the last filled and the first empty level there, a defect's included. The smooth cutoff is centred at 570 eV, or 510 eV in HSE06. The cell's size and c/a are free, and it keeps its hexagonal or cubic shape. The cations are in one fixed quasi-random arrangement. Coordinations are Hoppe's effective ones, with their weighted bond lengths. The layered structure is the wurtzite's own cell, relaxed with each column's mean buckling held at zero, so it needn't be a minimum. Rock salt and zinc blende have a quasi-random arrangement of their own. Two cells' levels are lined up by the mean electrostatic potential at their N atoms. There is no vibrational, surface or interface energy.", "known_errors": ["The checks against measurements give mean differences, for r²SCAN+rVV10 unless another method is named. Our marks were set beforehand. A value's is in brackets, and changes between compositions or stresses have to be within 50% of their size, with 80% going the right way.", "The lattice constant a, against AlScN and GaScN films: 0.8% off on 13 values (mark 1%); the changes are 31% off; 9 of 9 go the right way. This met our marks.", "The ratio c/a, against AlScN, AlBN, GaScN and ZnMgO films: 0.9% off on 20 values (mark 1.5%); the changes are 33% off; 12 of 12 go the right way. This met our marks.", "The HSE06 gap, against AlScN, AlBN, AlYN and ZnMgO films: 12% off on 13 values (mark 10%); the changes are 39% off; 7 of 8 go the right way. This missed our marks.", "The dopant's share past which rock salt is lower than wurtzite, against where it first appears in films: 33% off on 4 values (mark 25%). This missed our marks. It's 49% against 35 to 40% in AlScN, 37% against 58% in ZnMgO, and 19% against 30% in AlCrN.", "Other dopants weren't checked, nor the effects of vacancies or strain.", "VASP's r²SCAN+rVV10 differs by 1% on 7 energies (of 339 meV per formula unit on average).", "In undoped crystals, on 33 energies (of 350 meV per formula unit on average), the differences from the RPA are 3% for r²SCAN+rVV10, 5% for r²SCAN, 9% for PBEsol, 6% for LDA and 4% for HSE06.", "A doped cell's stress-free phases are searched twice, the second time harder. So a lower form may remain.", "Another quasi-random arrangement of the dopants changed 36 energies between phases by 5% on average, and 27 meV per formula unit at most."], "energy_over_the_wurtzite_phase_meV_per_formula_unit": {"layered hexagonal (held flat)": {"r²SCAN+rVV10": 426.8, "r²SCAN": 429.0, "PBEsol": 409.6, "LDA": 426.2, "HSE06": 424.3, "methods_agree_on_the_sign": "yes"}, "rock salt": {"r²SCAN+rVV10": 802.6, "r²SCAN": 848.7, "PBEsol": 772.0, "LDA": 789.7, "HSE06": 857.9, "methods_agree_on_the_sign": "yes"}, "zinc blende": {"r²SCAN+rVV10": -4.3, "r²SCAN": -3.8, "PBEsol": -5.5, "LDA": -7.1, "HSE06": 0.7, "methods_agree_on_the_sign": "too close to tell"}}, "lowest_of_these": {"r²SCAN+rVV10": "zinc blende", "r²SCAN": "zinc blende", "PBEsol": "zinc blende", "LDA": "zinc blende", "HSE06": "wurtzite or zinc blende (within 2 meV)"}, "changes": {"from": "GaN, stress-free", "the layered hexagonal (held flat) phase's energy over the wurtzite phase's, in meV per formula unit": {"r²SCAN+rVV10": -63.4, "r²SCAN": -66.4, "PBEsol": -58.5, "LDA": -60.8, "HSE06": -65.4, "methods_agree_on_the_sign": "yes"}, "the rock salt phase's energy over the wurtzite phase's, in meV per formula unit": {"r²SCAN+rVV10": -88.7, "r²SCAN": -98.4, "PBEsol": -88.5, "LDA": -90.9, "HSE06": -97.2, "methods_agree_on_the_sign": "yes"}, "the zinc blende phase's energy over the wurtzite phase's, in meV per formula unit": {"r²SCAN+rVV10": -18.0, "r²SCAN": -17.8, "PBEsol": -17.1, "LDA": -17.9, "HSE06": -18.2, "methods_agree_on_the_sign": "yes"}, "the wurtzite phase's gap, in eV": {"r²SCAN+rVV10": -0.58, "r²SCAN": -0.57, "PBEsol": -0.54, "LDA": -0.63, "HSE06": -0.63, "methods_agree_on_the_sign": "yes"}, "the wurtzite phase's last filled and first empty levels, in eV": {"HSE06": [0.21, -0.42]}}, "phases": {"wurtzite": {"search": "PET-MAD relaxed 51 starts, of which 51 kept this phase, and r²SCAN+rVV10 refined 2.", "r²SCAN+rVV10": {"a_A": 3.177, "c_A": 5.167, "c_over_a": 1.626, "mean_u": 0.3772, "least_and_most_buckling_of_a_column_A": [0.55, 0.73], "volume_per_cation_site_A3": 22.58, "by_element": {"Ga": {"coordination": 4.0, "bond_A": 1.945, "bader_charge_e": 1.66}, "Be": {"coordination": 4.0, "bond_A": 1.824, "bader_charge_e": 1.73}, "Sn": {"coordination": 4.0, "bond_A": 2.04, "bader_charge_e": 2.04}, "N": {"coordination": 3.9, "bond_A": 1.941, "bader_charge_e": -1.7}}}, "r²SCAN": {"a_A": 3.184, "c_A": 5.178}, "PBEsol": {"a_A": 3.182, "c_A": 5.178}, "LDA": {"a_A": 3.152, "c_A": 5.133}, "gap_eV": {"r²SCAN+rVV10": 1.79, "r²SCAN": 1.79, "PBEsol": 1.35, "LDA": 1.5, "HSE06": 2.63}}, "layered hexagonal (held flat)": {"r²SCAN+rVV10": {"a_A": 3.285, "c_A": 4.801, "c_over_a": 1.462, "mean_u": 0.5, "least_and_most_buckling_of_a_column_A": [0.0, 0.0], "volume_per_cation_site_A3": 22.43, "by_element": {"Ga": {"coordination": 3.5, "bond_A": 1.931, "bader_charge_e": 1.69}, "Be": {"coordination": 3.0, "bond_A": 1.742, "bader_charge_e": 1.74}, "Sn": {"coordination": 4.1, "bond_A": 2.044, "bader_charge_e": 2.17}, "N": {"coordination": 3.3, "bond_A": 1.915, "bader_charge_e": -1.74}}}, "r²SCAN": {"a_A": 3.285, "c_A": 4.851}, "PBEsol": {"a_A": 3.291, "c_A": 4.813}, "LDA": {"a_A": 3.263, "c_A": 4.761}, "gap_eV": {"r²SCAN+rVV10": 1.51, "r²SCAN": 1.48, "PBEsol": 1.05, "LDA": 1.27, "HSE06": 2.32}, "last_filled_and_first_empty_levels'_shifts_from_the_wurtzite_phase_eV": {"HSE06": [0.41, 0.1]}}, "rock salt": {"search": "PET-MAD relaxed 67 starts, of which 67 kept this phase, and r²SCAN+rVV10 refined 8.", "r²SCAN+rVV10": {"a_A": 4.247, "volume_per_cation_site_A3": 19.15, "by_element": {"Ga": {"coordination": 5.7, "bond_A": 2.102, "bader_charge_e": 1.75}, "Sn": {"coordination": 6.0, "bond_A": 2.161, "bader_charge_e": 2.25}, "Be": {"coordination": 3.0, "bond_A": 1.708, "bader_charge_e": 1.73}, "N": {"coordination": 5.2, "bond_A": 2.062, "bader_charge_e": -1.79}}}, "r²SCAN": {"a_A": 4.261}, "PBEsol": {"a_A": 4.26}, "LDA": {"a_A": 4.221}, "gap_eV": {"r²SCAN+rVV10": 1.51, "r²SCAN": 1.5, "PBEsol": 1.02, "LDA": 1.05, "HSE06": 2.23}, "last_filled_and_first_empty_levels'_shifts_from_the_wurtzite_phase_eV": {"HSE06": [-0.08, -0.48]}}, "zinc blende": {"search": "PET-MAD relaxed 51 starts, of which 51 kept this phase, and r²SCAN+rVV10 refined 2.", "r²SCAN+rVV10": {"a_A": 4.486, "volume_per_cation_site_A3": 22.57, "by_element": {"Ga": {"coordination": 4.0, "bond_A": 1.945, "bader_charge_e": 1.65}, "Sn": {"coordination": 4.0, "bond_A": 2.047, "bader_charge_e": 2.01}, "Be": {"coordination": 4.0, "bond_A": 1.816, "bader_charge_e": 1.73}, "N": {"coordination": 3.9, "bond_A": 1.939, "bader_charge_e": -1.68}}}, "r²SCAN": {"a_A": 4.496}, "PBEsol": {"a_A": 4.493}, "LDA": {"a_A": 4.453}, "gap_eV": {"r²SCAN+rVV10": 1.84, "r²SCAN": 1.84, "PBEsol": 1.4, "LDA": 1.58, "HSE06": 2.68}, "last_filled_and_first_empty_levels'_shifts_from_the_wurtzite_phase_eV": {"HSE06": [-0.1, -0.05]}}}, "r²SCAN+rVV10_structure_of_the_wurtzite_phase": {"cell_A": [[9.531, 0.0, 0.0], [0.0, 11.006, 0.0], [0.0, 0.0, 10.334]], "fractional_positions": {"Ga": "0.9974 0.9983 0.9967; 0.1681 0.2475 0.9984; 0.0032 0.1616 0.2505; 0.1690 0.4115 0.2477; 0.0032 0.9981 0.5011; 0.1691 0.2411 0.5016; 0.0019 0.1647 0.7496; 0.1702 0.4168 0.7540; 0.0010 0.5018 0.9944; 0.1678 0.7527 0.9878; 0.0018 0.6723 0.2532; 0.1682 0.9233 0.2557; 0.0010 0.5019 0.5065; 0.1674 0.7594 0.5100; 0.0042 0.6688 0.7494; 0.1741 0.9170 0.7451; 0.3380 0.0007 0.9967; 0.5020 0.2458 0.9934; 0.3336 0.1635 0.2549; 0.4967 0.4069 0.2476; 0.4995 0.2418 0.5063; 0.3367 0.1667 0.7452; 0.3385 0.4995 0.9827; 0.4993 0.7581 0.9835; 0.4994 0.9279 0.2521; 0.4958 0.7628 0.5134; 0.4964 0.9198 0.7498; 0.8298 0.2411 0.9925; 0.6631 0.1587 0.2460; 0.6625 0.9995 0.4999; 0.8323 0.2437 0.5056; 0.6611 0.1664 0.7536; 0.8297 0.4150 0.7514; 0.6618 0.4972 0.9854; 0.8321 0.7564 0.9921; 0.8314 0.9238 0.2467; 0.6649 0.4969 0.5140; 0.8355 0.7542 0.5067; 0.6591 0.6644 0.7497; 0.8293 0.9198 0.7543", "Be": "0.3342 0.0018 0.5027; 0.5010 0.4141 0.7562; 0.3353 0.6680 0.7561; 0.6651 0.0000 0.9972", "Sn": "0.3287 0.6677 0.2438; 0.3371 0.4981 0.5176; 0.8356 0.4115 0.2492; 0.6669 0.6715 0.2520", "N": "0.0016 0.9991 0.1871; 0.1667 0.2478 0.1887; 0.9988 0.1659 0.4381; 0.1627 0.4132 0.4372; 0.9999 0.9977 0.6888; 0.1666 0.2515 0.6882; 0.0015 0.1657 0.9377; 0.1658 0.4157 0.9412; 0.0079 0.5056 0.1869; 0.1584 0.7580 0.1820; 0.0019 0.6682 0.4409; 0.1761 0.9222 0.4428; 0.9999 0.4994 0.6921; 0.1776 0.7445 0.6947; 0.9984 0.6682 0.9379; 0.1678 0.9193 0.9352; 0.3317 0.0011 0.1856; 0.4992 0.2458 0.1855; 0.3344 0.1578 0.4421; 0.5067 0.4120 0.4351; 0.3347 0.0024 0.6762; 0.5002 0.2607 0.6922; 0.3324 0.1665 0.9353; 0.5010 0.4116 0.9282; 0.3347 0.4922 0.1816; 0.4986 0.7607 0.1795; 0.3339 0.6723 0.4422; 0.4907 0.9226 0.4401; 0.3429 0.5045 0.7117; 0.4890 0.7471 0.6973; 0.3340 0.6683 0.9326; 0.5095 0.9251 0.9384; 0.6656 0.9978 0.1773; 0.8340 0.2392 0.1841; 0.6673 0.1663 0.4355; 0.8331 0.4164 0.4477; 0.6653 0.0008 0.6857; 0.8329 0.2480 0.6915; 0.6655 0.1549 0.9412; 0.8340 0.4138 0.9423; 0.6586 0.4967 0.1814; 0.8408 0.7544 0.1846; 0.6635 0.6669 0.4505; 0.8325 0.9167 0.4362; 0.6571 0.4942 0.6977; 0.8315 0.7497 0.6924; 0.6667 0.6667 0.9403; 0.8235 0.9231 0.9420"}}, "run_times": ["one phase's search with PET-MAD, and its r²SCAN+rVV10 relaxations in our DFT code, 6 runs (96 atoms): 129 to 455 s each on 8 vCPUs (AMD EPYC 9755, Intel Xeon).", "one route's r²SCAN+rVV10 relaxations and elastic bands in our DFT code, with starts and steps from PET-MAD (96 atoms): 808 s on 8 vCPUs (AMD EPYC 9755).", "r²SCAN+rVV10 single points in our DFT code, with a search for lower electronic states and Bader charges (96 atoms): 573 s on 8 vCPUs (AMD EPYC 9755).", "the phases, bands and saddle relaxed again in r²SCAN, in our DFT code, with steps from PET-MAD (96 atoms): 1,065 s on 8 vCPUs (AMD EPYC 9755).", "r²SCAN single points in our DFT code, with a search for lower electronic states (96 atoms): 145 s on 8 vCPUs (AMD EPYC 9755).", "the phases, bands and saddle relaxed again in PBEsol, in our DFT code, with steps from PET-MAD (96 atoms): 599 s on 8 vCPUs (AMD EPYC 9755).", "PBEsol single points in our DFT code, with a search for lower electronic states (96 atoms): 91 s on 8 vCPUs (AMD EPYC 9755).", "the phases, bands and saddle relaxed again in LDA, in our DFT code, with steps from PET-MAD (96 atoms): 470 s on 8 vCPUs (AMD EPYC 9755).", "LDA single points in our DFT code, with a search for lower electronic states (96 atoms): 109 s on 8 vCPUs (AMD EPYC 9755).", "HSE06 single points in our DFT code, with a search for lower electronic states (96 atoms): 41 s on one H100."]}